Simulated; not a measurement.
{"formula": "NiFe2O4", "space_group": "Imma", "property": "the elastic constants, and the bulk, shear and Young's moduli", "method": {"name": "small strains, starting from the crystal as relaxed in revPBE+D3", "program": "our DFT code", "run_in": "revPBE+D3", "as_run": ["Our DFT code strained the relaxed crystal, in revPBE+D3."], "by_quantity": ["elastic constant C₁₁, elastic constant C₁₂, elastic constant C₁₃, elastic constant C₃₃, elastic constant C₄₄, elastic constant C₆₆: revPBE+D3; in the model cell's axes, which needn't be the real crystal's"], "in_general": "The cell is strained slightly along each independent direction, its atoms are relaxed, and the elastic constants are read from the stresses, in the ground state's own method and magnetic order. The moduli are Hill's means for a dense polycrystal at 0 K. They say how a perfect crystal gives at first, and nothing of when it yields or breaks. Our DFT code, VASP or ABINIT gives the forces and stresses, and our own scripts fit the constants to them. Outside our DFT code they also relax the atoms, and they correct VASP's stress for its cutoff.", "caveats": ["The ground state's runs didn't search the filling of the open d or f shell, so a state of lower energy, perhaps with a gap, may have been missed.", "The real crystal is a cubic inverse spinel, with Ni and Fe mixed on the octahedral sites. This is an ordered model of it, in Imma, whose a and b axes lie at 45° to the cube's."]}, "notes": ["Our DFT code strained the relaxed crystal, in revPBE+D3."], "caution": "Some of these results are doubtful; see the notes after them.", "values": {"bulk_modulus_in_GPa": 182, "shear_modulus_in_GPa": 59, "Young's_modulus_in_GPa": 161}, "structure": {"cell": {"a": 5.871, "b": 5.911, "c": 8.257}, "sites": [["Ni", "4a", 0, 0, 0], ["Fe", "4c", 0.25, 0.25, 0.25], ["Fe", "4e", 0, 0.25, 0.6239], ["O", "8h", 0, 0.0113, 0.2485], ["O", "8i", 0.2405, 0.25, 0.0071]], "relaxed_in": "revPBE+D3", "starting_structure": "a calculated one from the Materials Project"}, "notes_on_the_results": {"notes": ["Elastic constants in GPa (atoms relaxed under strains of about 2%, x along a and y in the plane of a and b): C₁₁ = 265, C₁₂ = 126, C₁₃ = 140, C₂₂ = 279, C₂₃ = 159, C₃₃ = 248, C₄₄ = 64.5, C₅₅ = 64.1, C₆₆ = 50.2.", "A polycrystal, by Hill's mean: bulk modulus 182 GPa, shear modulus 59.5 GPa, Young's modulus 161 GPa, Poisson's ratio 0.35."], "on_the_method": {"caveats": ["D3's coefficients change steeply with this crystal's size, which may have given it a false cell, energy, modulus or magnetic order."]}}, "run_times": {"this_calculation": ["Our DFT code, revPBE+D3 relaxation in a fixed cell for the elastic constants, 7 runs (14 atoms, 12×12×12 k-mesh, spin-polarised): from 2.6 min (3 steps) to 10 min (6 steps) on 16 vCPUs, summing to 44 min."]}}